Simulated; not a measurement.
{"formula": "Mn3Co2", "space_group": "R-3m", "property": "magnetic ground state among collinear orders", "method": {"name": "r²SCAN", "program": "dft", "known_error": "On metals of V to Ni other than oxides and halides in our tests, it told rightly whether a magnet has a net moment or is an antiferromagnet in 82 of 96, made strong magnets' net moments 14% too large on average, and gave moments to 13 of 22 that have no magnetic order. Its competing phases and elements may have used any of our builds. Put on one zero, their energies agreed within 0.13 meV per atom in nine of ten, but about one magnetic run in fifty ended in another state."}, "notes": ["The moments are spins alone, and a site's is that within a sphere whose radius is about 0.4 of its atom's shortest bond.", "A label such as Mn1 counts that element's sites, in the structure's order.", "r²SCAN puts the magnetic metals Cr, Fe and Co too low in energy beside many of their compounds, so one that has been made can seem unstable, most of all where that element is among its competing phases.", "Plain r²SCAN's moments in the antiferromagnetic metals that we tested were about right where the measured ones are large, but 1 to 2 μB too high where those are about 2 μB or less. Plain r²SCAN also gives moments, small or large, to many metals that have no magnetic order.", "r²SCAN's large moments on Mn made several metals' volumes over 5% too large in our tests."], "caution": "Some of these results are doubtful; see the notes after them.", "values": {"magnetic_order": "antiferromagnetic", "kind_of_order_is_decided_in_this_method": true, "net_moment_μB_per_formula_unit": 0.0, "site_moments_μB": {"Mn1": [3.41, -3.41], "Mn2": [3.33, -3.33], "Co": [1.65, -1.65]}, "list_of_orders": [{"order": "parallel spins", "energy_meV_per_magnetic_atom": 0}, {"order": "the ground state's order (spins opposed in all of the Co–Co pairs at 2.29 Å, none of the Co–Mn2 pairs at 2.48 Å and none of the Co–Mn1 pairs at 2.63 Å)", "energy_meV_per_magnetic_atom": 13.2}, {"order": "spins opposed in none of the Co–Co pairs at 2.29 Å, none of the Co–Mn2 pairs at 2.48 Å and all of the Co–Mn1 pairs at 2.63 Å", "energy_meV_per_magnetic_atom": 82}]}, "structure": {"cell": {"a": 4.126, "c": 12.548}, "sites": [["Mn", "3a", 0, 0, 0], ["Mn", "6c", 0, 0, 0.2037], ["Co", "6c", 0, 0, 0.4003]], "relaxed_in": "r²SCAN", "starting_structure": "a calculated one from the Alexandria database"}, "ground_state": {"method": "r²SCAN", "program": "dft", "energy_above_hull_meV_per_atom": 85}, "notes_on_the_results": {"notes": ["By their coarse meshes of k-points, the list's energies can be several meV off.", "The crystal's relaxation moved far from the starting structure.", "The crystal's relaxation began in space group C2/m with 5 atoms in the primitive cell, and ended within 0.03 Å of the higher symmetry of space group R-3m.", "Spins are parallel out to 2.47 Å, and opposed in all of the Co–Co pairs at 2.50 Å and in none of the Co–Mn2 pairs at 2.51 Å.", "This is the lowest state found from 24 collinear starts. The list's distances and energies, per Mn or Co atom, are from rougher runs with fewer k-points, on the structure relaxed from parallel spins. With the two compared states relaxed and with the full k-points, this state lies 64 meV per Mn or Co atom below parallel spins. The list leaves out further states, from +84 up.", "This order ends lower than in the list, after a relaxation that strains the crystal by up to 2.6% and shifts atoms by up to 0.15 Å."]}}